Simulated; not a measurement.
{"formula": "LiBaGdO3", "space_group": "Cmcm", "property": "Mössbauer parameters", "of": {"nucleus": "155Gd"}, "method": {"name": "r²SCAN", "program": "dft", "known_error": "In our tests its isomer shifts missed 17 measured ones by 0.02 mm/s on average, of a range of 0.7."}, "notes": ["The parameters are for atoms at rest. Velocities are for the γ ray of 86.5 keV. The coupling is eQVzz, for the ground level's tabulated quadrupole moment Q of +1270 mb (Stone, IAEA, INDC(NDS)-0833, 2021).", "The isomer shift is against a source in SmPd₃, from the density at the nucleus by a straight line that is fitted to the measured shifts of 17 sites. Thirteen of those sites are in closely related silicides, and none is in an oxide. In our tests on three metals, Vzz was 0.4 to 1.6 times the measured one.", "Spin–orbit coupling is left out, which can move the gradients at and beside Gd. In our tests it moved some heavy elements' by next to nothing, and Bi's in Bi₂Se₃ by over half.", "The gradients are those of the magnetic state, whose order, uneven filling of the orbitals or slight distortion can give a site a gradient or an asymmetry that the structure's symmetry forbids.", "The remaining notes are on the crystal's structure and ground state.", "The gap in r²SCAN is typically 20 to 30% too narrow, by our tests.", "r²SCAN can choose the wrong magnetic order, or give one to a crystal that really has none."], "structure": {"cell": {"a": 3.531, "b": 11.575, "c": 8.844}, "sites": [["Li", "4c", 0, 0.4687, 0.25], ["Ba", "4c", 0, 0.7422, 0.25], ["Gd", "4a", 0, 0, 0], ["O", "4c", 0, 0.0587, 0.25], ["O", "8f", 0, 0.3795, 0.0708]], "relaxed_in": "r²SCAN", "starting_structure": "a guess, made by putting other elements into another crystal's structure, and relaxing or resizing it with learned potentials"}, "values": {"sites": {"Gd": {"isomer_shift_mm_per_s": 0.46, "quadrupole_coupling_mm_per_s": 5.85, "Vzz_1e21_V_per_m2": 13.3, "asymmetry": 0.36, "Vzz_axis": "at 68° to its shortest bond (to O)"}}}, "ground_state": {"method": "r²SCAN", "program": "dft", "energy_above_hull_meV_per_atom": 0, "magnetic_order": "antiferromagnetic"}, "notes_on_the_results": {"notes": ["No hyperfine field is given, since in our tests at Eu and Gd its contact part was 3 to 8 times the whole measured field."]}, "run_times": {"this_property": ["r²SCAN single point with electric field gradients (24 atoms, 144 k-points, spin-polarised): 65 s on 16 vCPUs (Intel Xeon)."]}}